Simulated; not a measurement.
{"formula": "Sr2Np2O7", "space_group": "P2_1/m", "property": "magnetic ground state among collinear orders", "method": {"name": "r²SCAN", "program": "dft", "known_error": "On compounds of Ce, Yb and the actinides in our tests, it told rightly whether a magnet has a net moment or is an antiferromagnet in 29 of 41, and gave moments to 30 of 43 that have no magnetic order."}, "notes": ["The moments are spins alone, and a site's is that within a sphere whose radius is about 0.4 of its atom's shortest bond.", "A label such as Np1 counts that element's sites, in the structure's order.", "The values with spin–orbit coupling rest on a further run, with no atom moved and the spins started along c. All the others leave it out. A small change in an actinide's spin doesn't show that the coupling matters little.", "A partly filled 5f shell has several states in r²SCAN, and a calculation can end in one that is up to 0.1 eV per atom above the lowest, with another gap and another ranking of the magnetic orders.", "The moments on neptunium are the spins alone, without the orbital moment, which opposes the spin and is usually as large or larger. The real moments on neptunium, and their order, may be quite different, or they may vanish.", "r²SCAN puts the filled 5f levels of neptunium too high and the empty ones too low, so the real gap may be much wider than r²SCAN's, as it was by 1.5 to 2 eV in our tests of three dioxides.", "With spin–orbit coupling a gap in r²SCAN is usually too narrow, so it needn't be nearer the real one than the gap without."], "caution": "Some of these results are doubtful; see the notes after them.", "structure": {"cell": {"a": 6.566, "b": 8.005, "c": 6.935, "beta": 110.72}, "sites": [["Sr", "2a", 0, 0, 0], ["Sr", "2e", 0.0151, 0.25, 0.4837], ["Np", "2d", 0.5, 0, 0.5], ["Np", "2e", 0.4881, 0.25, 0.9652], ["O", "2e", 0.172, 0.25, 0.8668], ["O", "2e", 0.4348, 0.25, 0.6061], ["O", "2e", 0.8112, 0.25, 0.0879], ["O", "4f", 0.1762, 0.522, 0.3974], ["O", "4f", 0.4572, 0.0459, 0.1725]], "relaxed_in": "r²SCAN", "starting_structure": "a guess, made by putting other elements into another crystal's structure, and relaxing or resizing it with learned potentials"}, "values": {"magnetic_order": "antiferromagnetic", "kind_of_order_is_decided_in_this_method": true, "net_moment_μB_per_formula_unit": 0.0, "site_moments_μB": {"Np1": [1.71, -1.71], "Np2": [1.67, -1.67], "O1": [0.09, -0.09], "O3": [0.08, -0.08], "O4": [0.08, -0.08]}, "with_spin_orbit": {"sizes_of_spin_moments_μB": {"Np": 1.56}}, "without_it_on_the_same_k_points": {"sizes_of_spin_moments_μB": {"Np": 1.69}}}, "ground_state": {"method": "r²SCAN", "program": "dft", "energy_above_hull_meV_per_atom": 0}, "notes_on_the_results": {"notes": ["By their coarse meshes of k-points, the list's energies can be several meV off.", "Spins are opposed in all of the Np1–Np2 pairs at 3.82 Å and in none of the Np1–Np1 pairs at 4.00 Å. The pairs that O bridges at over 140° are Np–O–Np at 4.19 Å (141°), all parallel.", "This is the lowest state found from 15 collinear starts. The list's distances and energies, per Np, are from rougher runs with fewer k-points, on the structure relaxed from parallel spins. With the two compared states relaxed and with the full k-points, this state lies 16.6 meV per Np below parallel spins. The list leaves out further states, from −9.2 up.", "The ground state's band edges weren't searched for again with spin–orbit coupling, so its gap with that may be too wide."]}}